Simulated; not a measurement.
{"formula": "Nb2FeSi2", "space_group": "Immm", "property": "magnetocrystalline anisotropy and orbital moments", "method": {"name": "r²SCAN with spin–orbit coupling, in the projected form, by second variation, summed by tetrahedra", "program": "dft", "known_error": "On 20 ferromagnetic metals in our tests, given their measured structures and orders, it had the measured easy direction for 16 and the anisotropy constant within a factor of two for 10, but another order can reverse its sign. r²SCAN has no unique form for spins that can tilt. On 60 random magnets with small cells, in the DFT code but with smearing, older PAW data and coarser k-meshes, the spin–orbit part in its multicollinear form, which we trust less, differed from the projected form's by a median of 21%, and had the other sign for 6. In the projected form, second variation came within 10% of self-consistent runs for 56 of the 58 of those that had both."}, "notes": ["The anisotropy field is 2K/M, the magnetic hardness is √(K/μ₀M²), and the bound on the energy product is for a coercivity as large as that field.", "The anisotropy is for 0 K, and includes the dipolar energy. We haven't tested the orbital moments against measurements.", "The remaining notes are on the crystal's structure and ground state.", "r²SCAN puts the magnetic metals Cr, Fe and Co too low in energy beside many of their compounds, so one that has been made can seem unstable, most of all where that element is among its competing phases.", "r²SCAN can give a metal moments that are too large, or that the real one lacks, and can choose the wrong order."], "caution": "The crystal's structure or ground state is in some doubt; see the notes after the results.", "structure": {"cell": {"a": 3.676, "b": 5.051, "c": 7.718}, "sites": [["Nb", "4i", 0, 0, 0.2982], ["Fe", "2b", 0, 0.5, 0.5], ["Si", "4g", 0, 0.2643, 0]], "relaxed_in": "r²SCAN", "starting_structure": "a guess, made by putting other elements into another crystal's structure, and relaxing or resizing it with learned potentials"}, "values": {"anisotropy_constant_MJ_per_m3": 0.27, "anisotropy_energy_meV_per_magnetic_atom": 0.12, "easy_axis": "c", "hard_axis": "a", "direction_is_clear_of_the_k_point_error": true, "anisotropy_field_T": 2.3, "magnetic_hardness_parameter": 1.94, "bound_on_the_energy_product_kJ_per_m3": 18, "spin_magnetisation_T": 0.3, "orbital_moments_μB": {"spins along c": {"Fe": 0.057}, "spins along b": {"Fe": 0.071}}}, "ground_state": {"method": "r²SCAN", "program": "dft", "energy_above_hull_meV_per_atom": 15, "magnetic_order": "ferromagnetic", "kind_of_order_is_decided_in_this_method": false}, "notes_on_the_results": {"notes": ["Spin–orbit coupling is added to the collinear state by second variation. In r²SCAN the spin moments within atomic spheres are Fe 1.92 μB.", "The easiest direction is c. Spins along b cost 0.121 meV per magnetic atom more, and along a, the hardest, 0.206. The barrier between the first two is K = 0.270 MJ/m³, to within about 0.039 from the k-points and how they are summed.", "In meV per magnetic atom, the energy along b less that along c is made of +0.127 from spin–orbit coupling in second variation with smearing, −0.006 from removing the smearing and +0.000 from the dipolar fields between the atoms (without a sample's shape). Half the change in each element's spin–orbit energy is Nb +0.070, Fe +0.062, Si −0.004. That splits what two elements cause together equally between them, and would add up to the first part if second order were exact.", "Orbital moments are means over a site's atoms, projected on orthogonalised (Löwdin) atomic orbitals, in second variation, and positive where parallel to the atom's spin.", "The dipolar part is summed over the spin density of the run without spin–orbit coupling. It leaves out each atom's field on itself, taking an atom to be all the points that lie nearest to it. With touching spheres as the atoms, it would be +0.001 meV per magnetic atom, in place of +0.000.", "In its projected form, r²SCAN sees the spin density only along the direction that is being tested, so a tilt of the spins away from that direction has no exchange field.", "The finest k-mesh has 4,800 points. The directions' energies are summed on it by tetrahedra, which have no smearing but converge more slowly with the k-mesh. The density, the spin and orbital moments and the elements' shares have a Gaussian smearing of 0.1 eV. The PAW data and the cutoff, of 561 eV, are the defaults of the DFT code.", "The remaining notes are on the crystal's structure and ground state.", "The magnetic order is undecided, since the lowest states are too close to rank with confidence."]}, "run_times": {"this_property": ["r²SCAN single point (5 atoms, 600 k-points, spin-polarised): 22 s on 4 vCPUs (Intel Xeon).", "NumPy and SciPy, dipolar sum over the spin density: 3 s on 4 vCPUs (Intel Xeon).", "r²SCAN single point with force-theorem magnetic anisotropy, continued from the converged state (5 atoms, 600 k-points, 4,800-point k-mesh for the non-self-consistent bands, spin-polarised): 2.6 min on 4 vCPUs (Intel Xeon).", "Together these used 12 vCPU-minutes."]}}